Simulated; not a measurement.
{"formula": "Ni3GeS4", "space_group": "C2", "property": "surface energy and band edges", "of": {"face": "(1 1 1)", "terminations": ["S, with 3 S at 0.15 Å beneath it as cut", "2 Ni, with Ge at 0.11 Å beneath it as cut"]}, "method": {"name": "r²SCAN on a slab, with HSE06 for the band edges that are marked so", "program": "dft", "known_error": "Magnets with a gap are untested, and on ten faces of other crystals ionisation energies were on average 0.8 eV too low in r²SCAN and 0.4 eV off in HSE06, and up to 1.7 and 1.1 too low."}, "notes": ["The band edges given are the crystal's own.", "Broken Ge–S bonds may be left dangling, and a face that rebonds can have a far lower energy and other band edges.", "The surface stress is rough: in our test on one face of a metal, it went from 0.8 to 1.9 N/m with the mesh and the thickness.", "The moments are sizes, for each element's outermost atoms, however deep those lie. Each is within a sphere whose radius is about 0.4 of its atom's shortest bond, so a change in that bond at the face changes the value by that alone.", "The cut breaks 6.6 Ni–S (2.20 to 2.26 Å) and 2.2 Ge–S (2.27 Å) bonds per nm², for the two new faces together.", "The slab's two sides differ, so its energy and stress are their means, and any pair of numbers is in the order of the terminations.", "The slab's atoms weren't shaken in DFT, so any distortion that orders the orbitals at the face may have been missed. In our tests with a U on six faces whose ions have a choice of orbitals, shaking lowered two surface energies, by 12 and 23%.", "The slab is bare and stoichiometric. A learned potential (PET-OMat) chose its cut and starting positions, from which r²SCAN relaxed it, with its middle held. A reconstruction may have been missed.", "The remaining notes are on the crystal's structure and ground state.", "r²SCAN's large moments can open a gap in a chalcogenide or pnictide of Fe, Co or Ni that is really a metal, as FeSe is, though a real gap may also be over twice as wide.", "r²SCAN can choose the wrong magnetic order, or give one to a crystal that really has none."], "caution": "Some of these results are doubtful; see the notes after them.", "values": {"mean_surface_energy_J_per_m2": 0.48, "ionisation_energy_eV": [5.91, 4.74], "electron_affinity_eV": [5.78, 4.61], "ionisation_energy_hse06_eV": [6.08, 5.46], "electron_affinity_hse06_eV": [5.04, 4.43], "work_function_eV": [5.86, 4.69], "mean_tensile_surface_stress_averaged_over_directions_N_per_m": 0.4, "outer_atoms_move_out_from_slab_middle_A": [{"S": -0.13}, {"Ni": -0.76}], "moment_within_spheres_of_topmost_atoms_μB": [{"Ni": 1.21}, {"Ni": {"least": 0.11, "greatest": 0.6}}], "their_moment_within_spheres_in_the_crystal_μB": [{"Ni": 0.93}, {"Ni": 0.98}]}, "structure": {"cell": {"a": 11.519, "b": 5.032, "c": 5.165, "beta": 114.03}, "sites": [["Ni", "2a", 0, 0, 0], ["Ni", "4c", 0.2476, 0.4577, 0.2177], ["Ge", "2b", 0, 0.4581, 0.5], ["S", "4c", 0.1174, 0.7131, 0.8791], ["S", "4c", 0.1372, 0.2006, 0.3948]], "relaxed_in": "r²SCAN", "starting_structure": "a calculated one from the Open Quantum Materials Database", "slab": {"atoms": 96, "thickness_A": 18.1, "surface_cell": {"a": 6.29, "b": 14.42, "gamma": 90.7}}}, "ground_state": {"method": "r²SCAN", "program": "dft", "energy_above_hull_meV_per_atom": 54, "magnetic_order": "antiferromagnetic"}, "notes_on_the_results": {"notes": ["Relaxing moves Ni atoms by up to 1.1 Å, so the values are of a face that has rearranged, and may no longer end as it was cut.", "The slab was started in the crystal's magnetic order, and no other was tried, but the spins of some Ni atoms near a face turned over.", "The slab has no gap. That may be because its faces have states of their own or charge passes between them, but also because its d or f electrons have filled other orbitals than in the crystal, so all its values are doubtful.", "HSE06 was run on a mesh that is coarse for a slab with no gap, so its band edges are less sure.", "The remaining notes are on the crystal's structure and ground state.", "The crystal's relaxation began in space group I-42m with 8 atoms in the primitive cell, and didn't keep that symmetry.", "Against the structure on which the magnetic orders were first compared, the lowest one's relaxation strains the crystal by up to 2.9% and shifts atoms by up to 0.19 Å."]}, "run_times": {"this_property": ["The learned potential PET-OMat, first guess at the structure, which DFT may not use (16 atoms): 10 s on 4 vCPUs (AMD EPYC).", "The learned potential PET-OMat, screening and relaxations of candidate slabs, 3 runs (at most 96 atoms): from 1.7 min (1 face) to 7.0 min (15 faces) on 16 vCPUs (AMD EPYC), summing to 10 min.", "r²SCAN single point, 22 runs (spin-polarised): from 11 s (16 atoms, 120 k-points) to 25 min (96 atoms, 54 k-points, cell with vacuum) on 16 vCPUs, summing to 2.4 h.", "r²SCAN relaxation in a fixed cell, 13 runs (spin-polarised, cell with vacuum): from 78 s (48 atoms, 32 k-points, 2 steps) to 20 min (96 atoms, 18 k-points, 14 steps) on 16 vCPUs, summing to 93 min.", "HSE06 single point with band energies (16 atoms, 30 k-points, bands at 7 k-points, spin-polarised): 38 s on 16 vCPUs (AMD EPYC).", "r²SCAN single point with band energies (16 atoms, 30 k-points, bands at 1 k-point, spin-polarised): 28 s on 4 vCPUs (Intel Xeon).", "r²SCAN single point with band energies (16 atoms, 81 k-points, bands at 1 k-point, spin-polarised): 13 s on 16 vCPUs (Intel Xeon).", "HSE06 single point (64 atoms, 8 k-points, spin-polarised, cell with vacuum): 26 min on 32 vCPUs (Intel Xeon).", "HSE06 single point (48 atoms, 8 k-points, spin-polarised, cell with vacuum): 23 min on 16 vCPUs (Intel Xeon).", "Together these used 87 vCPU-hours.", "These runs were for 5 cuts of its faces together."]}}